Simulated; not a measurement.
{"formula": "Ta2V4W5", "space_group": "P-1", "property": "optical response and colour of a metal", "method": {"name": "r²SCAN", "program": "dft", "known_error": "In our tests on 21 metals, its reflectance near 633 nm missed the measured one by 4 percentage points in the median, but by 19 to 28 in copper, TiN and AuAl₂, and in an earlier test by 38 in VN."}, "notes": ["The spectrum is that of independent particles, without local fields or spin–orbit coupling. The free electrons' damping isn't calculated, but taken as 0.1 eV. The transitions between bands are smeared by 0.1 eV, and their lifetimes, which would smooth peaks and dips, are left out.", "A reflectance is a flat surface's at normal incidence, and the colour is that of its mirror reflection in daylight. They and ε are means over polarisations. The film is free-standing and has that mean ε, and the sunlight is AM1.5G. The sphere is far smaller than the wavelength, and a value for a range is a mean over photon energy.", "The lowest plasmon is taken as the first energy at which ε₁ rises through zero with an ε₂ under 2, or under 5 if that zero is sharp. The strongest peak of energy loss can lie far higher. Over 8 eV ε₁ often grazes zero, so the plasmon can be many eV wide, and another zero could have counted. Its energy hasn't been tested against measurement."], "structure": {"cell": {"a": 2.756, "b": 6.699, "c": 9.275, "alpha": 91.81, "beta": 95.61, "gamma": 97.9}, "sites": [["Ta", "2i", 0.0916, 0.806, 0.4547], ["V", "2i", 0.1856, 0.6349, 0.9112], ["V", "2i", 0.284, 0.4521, 0.3539], ["W", "1a", 0, 0, 0], ["W", "2i", 0.3711, 0.2826, 0.8237], ["W", "2i", 0.4559, 0.0961, 0.2673]], "relaxed_in": "r²SCAN", "starting_structure": "a calculated one from the Alexandria database"}, "values": {"unscreened_plasma_energy_of_free_electrons_eV": 5.47, "least_unscreened_plasma_energy_over_polarisations_eV": 5.2, "polarisation_of_plasmon_and_onset": "none, as they are those of the mean ε", "lowest_plasmon_eV": 23.83, "interband_onset_eV": null, "reflectance_percent": {"450 nm": 54, "550 nm": 55, "633 nm": 57, "650 nm": 58}, "permittivity_at_633_nm": {"ε1": -0.8, "ε2": 24}, "interband_ε2": {"0.5 eV": 102, "0.75 eV": 45, "1 eV": 30, "1.25 eV": 25, "1.5 eV": 26, "2 eV": 24, "3 eV": 19, "5 eV": 19}, "plasmonic_quality_−ε1/ε2_at_633_nm": 0.03, "colour_CIELAB": {"L*": 79, "a*": 0, "b*": 2, "C*": 2}, "sunlight_absorbed_by_an_opaque_piece_percent": 36, "daylight_through_a_10_nm_film_percent": 19, "width_of_hyperbolic_range_eV": 0.0, "absorption_of_a_small_sphere_in_water_um2_per_um3": {"400 to 700 nm": 12, "700 to 1350 nm": 4.7}, "mean_interband_ε2_from_800_to_2500_nm": 39}, "ground_state": {"method": "r²SCAN", "program": "dft", "energy_above_hull_meV_per_atom": 93, "magnetic_order": "none"}, "notes_on_the_results": {"notes": ["The free electrons' plasma energy is 5.47 eV (5.7 at 36° from a, 5.5 at 46° from b and 5.2 at 7° from c). The mean ε₁ first rises through zero at 2.10 eV, but with an ε₂ of 23 that is too damped to count as a plasmon. The lowest zero that is sharp, or has little loss, is the plasmon at 23.83 eV.", "The mean ε₂ of the transitions between bands is already over 1 at 0.3 eV, the lowest energy that is looked at, so no onset is given. A clear window, in which it stays under 1 just above the plasmon, is looked for only where the plasmon lies under 5 eV.", "At 633 nm, by axis, ε is −1.6 + 25i at 29° from b, −1.1 + 24i at 28° from c and 0.21 + 23i at 15° from a. Depending on the polarisation, the reflectance runs from 56 to 58%, a contrast of 2 points.", "The absorption of a small sphere of it in water has no strong, clear peak between 0.5 and 5 eV, but rises to 28 μm² per μm³ by 5 eV. The sphere's plasmon needs ε₁ near −3.5 and a small ε₂.", "From 3.82 eV to 4.62 eV, ε₁ is negative for one polarisation and positive for another, and that is the widest of several such stretches. But to count as hyperbolic it has to be larger in size than ε₂ in both, and no such range is 0.05 eV wide. Within that stretch it comes nearest at 4.31 eV, where ε is −1.8 + 23i at 14° from b and 1.5 + 19i at 46° from c."]}, "run_times": {"this_property": ["r²SCAN single point with independent-particle optics (11 atoms, 390 k-points, 195-point k-mesh for the optics, 184 bands, k·p interpolation between the k-points): 88 s on 16 vCPUs (AMD EPYC)."]}}